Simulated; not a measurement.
{"formula": "Mg12Zn6Ga", "space_group": "R-3", "property": "electric field gradients and quadrupole couplings", "method": {"name": "r²SCAN", "program": "dft", "known_error": "In our tests on 74 crystals, 83 quadrupole couplings of various elements lay typically 10% from the measured ones, and within 25% four times in five, though small ones can be far off."}, "notes": ["The gradients are for atoms at rest. Vzz is the tensor's principal value of largest size. A coupling is the size of eQVzz/h, for the isotope's tabulated quadrupole moment Q (Stone, IAEA, INDC(NDS)-0833, 2021). A site's number counts its element's sites in the structure's order."], "caution": "Some of these results are doubtful; see the notes after them.", "values": {"sites": {"Mg1": {"Vzz_1e21_V_per_m2": -0.23, "asymmetry": 0.79, "isotope": "25Mg", "quadrupole_coupling_size_MHz": 1.13, "highest_NQR_line_MHz": 0.309}, "Mg2": {"Vzz_1e21_V_per_m2": 0.24, "asymmetry": 0.42, "isotope": "25Mg", "quadrupole_coupling_size_MHz": 1.18, "highest_NQR_line_MHz": 0.342}, "Zn": {"Vzz_1e21_V_per_m2": -0.65, "asymmetry": 0.14, "isotope": "67Zn", "quadrupole_coupling_size_MHz": 1.93, "highest_NQR_line_MHz": 0.576}, "Ga": {"Vzz_1e21_V_per_m2": -0.37, "asymmetry": 0.0, "Vzz_axis": "along c", "isotope": "69Ga", "quadrupole_coupling_size_MHz": 1.55, "highest_NQR_line_MHz": 0.774}}}, "structure": {"cell": {"a": 12.956, "c": 7.36}, "sites": [["Mg", "18f", 0.0071, 0.1383, 0.665], ["Mg", "18f", 0.0657, 0.5626, 0.6715], ["Zn", "18f", 0.0322, 0.2804, 0.3307], ["Ga", "3a", 0, 0, 0]], "relaxed_in": "r²SCAN", "starting_structure": "a calculated one from the Alexandria database"}, "ground_state": {"method": "r²SCAN", "program": "dft", "energy_above_hull_meV_per_atom": 85, "magnetic_order": "none"}, "notes_on_the_results": {"notes": ["At Ga, a coarser mesh of k-points changes the gradient by 10%.", "By Löwdin's projections, Ga's p orbital along the axis of Vzz holds 1.27 electrons, and the two across it 1.27 each on average. These counts move charge from anions to cations, so they compare only between sites with like neighbours, and to about 0.03 electron. In our tests an imbalance of under 0.2 electron followed the gradient poorly.", "At Mg1, Mg2 and Zn, a coarser mesh of k-points may change the gradient by up to a quarter, or by 0.04 × 10²¹ V/m² where it is small."]}, "run_times": {"this_property": ["r²SCAN single point with electric field gradients, 2 runs (19 atoms): 14 s (256 k-points) and 24 s (640 k-points) on 16 vCPUs (Intel Xeon).", "r²SCAN single point (19 atoms, 256 k-points): 40 s on 16 vCPUs (Intel Xeon).", "Together these used 21 vCPU-minutes."]}}